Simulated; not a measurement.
{"material": "amorphous SiO₂/largely crystalline HfO₂ with an oxide layer of 50% Sr and 50% Y", "family": "dipole layers between amorphous silica and largely crystalline hafnia", "design": {"dopant": "Sr", "codopant": "Y", "share": 50}, "added_cations_1e14_per_cm2": {"Sr": 3.63, "Y": 3.63}, "method": "Learned potentials made this structure. NEP89 quenched the two films, and PET-MAD relaxed them, and then, with every mass set to 25 u, melted the middle of the stack at 5000 K, held it at 3200 K for 4.5 ps, cooled it to 1400 K in 9 ps and then to 100 K, and relaxed it. r²SCAN at 500 eV (PAW, Γ point, dipole correction) then relaxed it for up to 12 steps, towards 0.12 eV/Å. Atoms tagged 0 stayed where the potentials put them, and those tagged 2 moved as one body. The undoped stacks' and crystalline oxides' values were calculated beforehand in the DFT code, with the same PAW files. A threshold shift is the vacuum step of a blank, which is the same stack with a layer of HfO₂, less this stack's.", "check_against_measurements": "This method missed its check: for six elements, differences between mean shifts were 0.32 V off, where 0.25 was allowed and predicting no change gives 0.44. That supports a large change's direction, and not its size. The other quantities are unchecked. Measured with Sr alone, in other stacks: the most negative of five caps of unknown dose (Kirsch et al., Applied Physics Letters, 2008), whose shifts were 0.25 to 0.6 V in size (Sivasubramani et al., VLSI Symposium 2007). Measured with Y alone, in other stacks: −0.14 V for 0.1 nm of its oxide, and −0.22 V for 0.7 nm (Zheng et al., IEEE Transactions on Electron Devices, 2022).", "limits": "There is no silicon channel, gate metal or fixed charge, and the layer was put at the interface by hand. The potentials have no explicit long-range electrostatics. PET-MAD's energies favour large dipoles more than r²SCAN's do, so it probably exaggerates differences between layers. The slab's free faces can set its gap. The melt's height is fixed by an assumed volume for each oxide, which the added thickness mostly repeats.", "note": "This is one small glass. Its step scatters from glass to glass by 0.6 to 1.2 V, depending on the layer, so only the mean of many is a prediction. A state's shares are as the DFT code divides it among the atoms, and another division would give other shares.", "zero_of_the_shifts": "The blank only adds HfO₂ to HfO₂, which should shift nothing, yet its vacuum step lies 0.26 ± 0.05 V from that of the stack with no layer, for an unknown cause. So the zero of these shifts is unsure by about that much, and those from the blank were mostly more negative than the measured ones.", "threshold_shift_of_all_cells_V": {"mean": -0.611, "standard_error": 0.078, "cells": 128, "mean_from_the_stack_with_no_layer": -0.346}, "r2SCAN": {"vacuum_step_hafnia_less_silica_eV": -1.116, "slab_gap_eV": 4.252, "highest_filled_state_shares": {"Si": 0.03, "O": 0.95, "Hf": 0.01, "Sr": 0.01, "Y": 0.0}, "lowest_empty_state_shares": {"Si": 0.0, "O": 0.39, "Hf": 0.6, "Sr": 0.0, "Y": 0.01}, "threshold_shift_V": -0.679, "largest_force_left_eV_per_angstrom": 0.143, "dopants": {"Sr": {"effective_coordination_number": 4.71, "oxygen_bond_angstrom": 2.506, "share_of_its_oxygens_on_Si": 0.75, "share_of_its_oxygens_on_Hf": 0.25}, "Y": {"effective_coordination_number": 5.33, "oxygen_bond_angstrom": 2.265, "share_of_its_oxygens_on_Si": 0.32, "share_of_its_oxygens_on_Hf": 0.74}}, "Si_O_Si_bridges": 43, "oxygens_on_one_Si": 10, "O_O_bonds": 0}, "structure_from_the_learned_potentials": {"cell_angstrom": [10.5, 10.5, 29.0], "elements": "Si O O Si O O Si O O O O O O O O O O O Si Si O Si O O O O Si Si O O Si O O Si Si O Si O Si Si O O O O Si Si O O O O O O O Si Si O O O Si Si Si O O Si O O O Si O O O Si O O O O Hf O O O O Hf O O O O Hf O O O O O O Hf O Hf O O Hf O O O O Hf Hf Hf Hf Hf O Hf Hf Hf Hf O Hf Hf Hf O Hf O O O O Hf O Hf O O O O O O O O O O Hf O O Hf O Hf O O Sr O Sr O O O Y O O O Sr Sr O Y O Y Y O", "tags": "001001101000110110010000100110111011001001111000011011011100100101110101111211211112112222121222212212221121211121221122111221112212122211222112111111111111111111", "positions_angstrom": [[9.808, 4.388, 6.011], [6.827, 3.411, 7.804], [10.464, 5.619, 9.963], [0.954, 9.727, 6.458], [6.502, 7.398, 5.462], [4.821, 6.681, 9.942], [3.025, 4.522, 9.236], [2.878, 5.903, 8.367], [8.589, 7.519, 9.806], [0.759, 0.532, 5.472], [5.803, 4.938, 6.014], [9.678, 7.114, 7.466], [8.121, 2.009, 11.5], [3.034, 1.544, 11.616], [9.866, 4.404, 7.625], [3.131, 8.44, 9.183], [0.321, 1.402, 11.475], [4.779, 7.23, 7.299], [6.358, 0.833, 6.446], [9.505, 1.752, 10.638], [8.28, 4.0, 5.616], [10.03, 7.358, 5.903], [0.396, 3.266, 5.518], [7.738, 0.859, 7.345], [6.375, 3.47, 12.881], [0.888, 8.255, 5.777], [6.811, 3.658, 6.208], [10.045, 7.14, 10.483], [1.858, 9.731, 11.422], [4.859, 0.7, 7.162], [0.043, 4.264, 9.063], [2.691, 7.261, 11.485], [8.529, 4.639, 11.902], [3.263, 0.778, 7.596], [5.788, 3.229, 9.115], [3.256, 4.845, 10.834], [3.914, 7.117, 8.642], [10.159, 9.804, 7.48], [4.167, 0.924, 10.516], [6.037, 6.415, 6.657], [4.265, 3.652, 8.623], [6.045, 1.314, 14.359], [5.441, 1.841, 9.922], [1.595, 3.784, 9.052], [4.03, 6.264, 11.347], [0.844, 1.93, 6.323], [7.196, 6.24, 7.816], [6.655, 10.052, 5.465], [10.175, 5.834, 5.336], [1.377, 0.526, 13.682], [9.741, 3.154, 9.9], [2.39, 1.992, 6.886], [0.682, 8.102, 9.869], [1.7, 0.717, 12.12], [7.415, 8.677, 5.859], [6.034, 3.495, 15.662], [9.266, 5.383, 14.52], [3.198, 0.814, 9.192], [9.21, 0.554, 7.992], [8.287, 7.394, 8.234], [9.504, 3.858, 14.92], [6.299, 2.237, 5.601], [8.869, 8.301, 5.215], [2.143, 8.443, 10.491], [10.222, 1.77, 7.523], [10.027, 7.194, 12.074], [4.863, 10.176, 11.181], [7.425, 3.56, 11.616], [7.6, 8.695, 7.502], [9.109, 0.553, 9.607], [2.43, 9.941, 7.126], [6.695, 2.791, 14.347], [4.482, 0.108, 18.154], [4.436, 8.064, 18.08], [7.66, 7.991, 17.916], [6.292, 9.025, 23.774], [8.244, 1.373, 19.679], [8.005, 8.779, 13.895], [2.793, 9.027, 23.776], [9.925, 0.103, 20.089], [9.688, 7.851, 19.637], [6.238, 9.428, 18.479], [1.083, 2.693, 17.956], [4.538, 6.622, 21.771], [9.768, 5.387, 20.131], [2.739, 8.211, 15.918], [4.536, 2.624, 23.348], [9.79, 6.586, 23.732], [1.04, 9.346, 21.962], [2.79, 3.772, 23.785], [8.281, 5.422, 18.052], [6.287, 1.331, 23.718], [6.214, 9.758, 16.418], [2.79, 10.462, 22.242], [1.032, 1.376, 21.763], [6.292, 10.462, 22.246], [4.536, 1.371, 21.762], [9.624, 8.858, 16.278], [9.791, 10.466, 22.248], [9.792, 9.029, 23.78], [1.07, 5.218, 18.18], [4.541, 9.344, 21.956], [8.04, 1.375, 21.766], [4.542, 7.878, 23.352], [2.749, 9.435, 17.443], [7.603, 8.486, 15.811], [1.037, 2.624, 23.352], [1.081, 1.418, 19.57], [6.285, 3.773, 23.775], [9.896, 9.282, 18.216], [7.989, 6.738, 19.548], [9.774, 4.011, 18.392], [8.043, 7.878, 23.353], [1.413, 8.203, 18.505], [6.288, 5.212, 22.251], [2.789, 5.213, 22.258], [2.784, 3.936, 18.099], [0.92, 0.125, 17.868], [1.041, 7.88, 23.357], [9.788, 1.333, 23.723], [6.232, 5.391, 19.946], [2.74, 0.182, 20.101], [9.68, 3.467, 16.482], [9.79, 5.216, 22.259], [8.043, 6.624, 21.77], [0.934, 6.623, 19.624], [6.233, 7.988, 19.965], [6.409, 6.905, 15.545], [8.041, 4.098, 21.965], [8.044, 9.347, 21.96], [2.833, 5.798, 20.084], [2.79, 6.585, 23.729], [7.81, 2.869, 18.512], [2.786, 1.331, 23.713], [1.039, 4.099, 21.97], [6.293, 6.582, 23.723], [4.666, 6.645, 19.598], [2.912, 0.462, 16.111], [4.535, 4.095, 21.96], [8.038, 2.626, 23.352], [9.787, 3.775, 23.785], [4.349, 1.425, 19.688], [4.853, 2.751, 18.247], [1.036, 6.627, 21.775], [6.752, 10.441, 12.493], [2.776, 2.752, 19.788], [0.348, 4.85, 12.422], [8.135, 10.448, 18.285], [3.029, 3.226, 16.272], [6.275, 0.462, 20.052], [4.356, 6.871, 16.087], [0.401, 3.308, 14.256], [9.914, 2.613, 19.876], [6.577, 4.019, 10.292], [0.174, 8.733, 14.01], [7.366, 6.347, 13.192], [4.913, 6.258, 12.644], [4.793, 1.456, 16.247], [4.36, 5.443, 17.828], [1.311, 1.934, 15.746], [6.421, 4.283, 17.675], [8.31, 2.808, 14.442]]}, "structure_after_r2SCAN": {"cell_angstrom": [10.5, 10.5, 29.0], "elements": "Si O O Si O O Si O O O O O O O O O O O Si Si O Si O O O O Si Si O O Si O O Si Si O Si O Si Si O O O O Si Si O O O O O O O Si Si O O O Si Si Si O O Si O O O Si O O O Si O O O O Hf O O O O Hf O O O O Hf O O O O O O Hf O Hf O O Hf O O O O Hf Hf Hf Hf Hf O Hf Hf Hf Hf O Hf Hf Hf O Hf O O O O Hf O Hf O O O O O O O O O O Hf O O Hf O Hf O O Sr O Sr O O O Y O O O Sr Sr O Y O Y Y O", "tags": "001001101000110110010000100110111011001001111000011011011100100101110101111211211112112222121222212212221121211121221122111221112212122211222112111111111111111111", "positions_angstrom": [[9.808, 4.388, 6.011], [6.827, 3.411, 7.804], [10.618, 5.65, 9.842], [0.954, 9.727, 6.458], [6.502, 7.398, 5.462], [4.756, 6.676, 10.018], [3.021, 4.51, 9.205], [2.878, 5.903, 8.367], [8.619, 7.477, 9.807], [0.759, 0.532, 5.472], [5.803, 4.938, 6.014], [9.678, 7.114, 7.466], [8.135, 2.129, 11.38], [3.055, 1.588, 11.575], [9.866, 4.404, 7.625], [3.163, 8.461, 9.138], [0.333, 1.409, 11.447], [4.779, 7.23, 7.299], [6.358, 0.833, 6.446], [9.536, 1.775, 10.596], [8.28, 4.0, 5.616], [10.03, 7.358, 5.903], [0.396, 3.266, 5.518], [7.738, 0.859, 7.345], [6.6, 3.858, 12.737], [0.888, 8.255, 5.777], [6.811, 3.658, 6.208], [10.127, 7.127, 10.399], [1.878, 9.778, 11.306], [4.859, 0.7, 7.162], [0.101, 4.261, 9.015], [2.596, 7.304, 11.432], [8.768, 4.733, 11.567], [3.263, 0.778, 7.596], [5.794, 3.246, 9.101], [3.163, 4.843, 10.823], [3.914, 7.117, 8.642], [10.159, 9.804, 7.48], [4.188, 0.942, 10.5], [6.037, 6.415, 6.657], [4.265, 3.652, 8.623], [6.224, 1.524, 13.967], [5.467, 1.876, 9.938], [1.632, 3.738, 8.971], [3.889, 6.259, 11.374], [0.844, 1.93, 6.323], [7.196, 6.24, 7.816], [6.655, 10.052, 5.465], [10.175, 5.834, 5.336], [1.465, 0.443, 13.584], [9.828, 3.129, 9.819], [2.39, 1.992, 6.886], [0.68, 8.159, 9.742], [1.725, 0.74, 12.042], [7.415, 8.677, 5.859], [6.283, 3.669, 15.376], [9.669, 5.317, 14.24], [3.212, 0.84, 9.184], [9.21, 0.554, 7.992], [8.287, 7.394, 8.234], [9.806, 3.771, 14.64], [6.299, 2.237, 5.601], [8.869, 8.301, 5.215], [2.124, 8.491, 10.391], [10.222, 1.77, 7.523], [10.206, 7.161, 11.985], [4.858, 10.167, 11.124], [7.574, 3.729, 11.428], [7.6, 8.695, 7.502], [9.108, 0.546, 9.607], [2.43, 9.941, 7.126], [6.925, 2.968, 14.072], [4.799, 0.2, 17.747], [4.734, 8.21, 17.85], [7.879, 7.976, 17.494], [6.655, 9.045, 23.36], [8.591, 1.369, 19.268], [8.155, 8.849, 13.53], [3.156, 9.048, 23.361], [10.306, 0.107, 19.671], [10.039, 7.873, 19.168], [6.519, 9.451, 18.109], [1.436, 2.754, 17.614], [4.901, 6.642, 21.357], [10.145, 5.42, 19.733], [3.142, 8.032, 15.465], [4.899, 2.644, 22.933], [10.153, 6.606, 23.318], [1.403, 9.367, 21.548], [3.153, 3.793, 23.371], [8.645, 5.455, 17.665], [6.65, 1.352, 23.304], [6.533, 9.9, 16.043], [3.153, 10.482, 21.828], [1.395, 1.397, 21.348], [6.655, 10.483, 21.831], [4.899, 1.392, 21.348], [9.923, 8.862, 15.888], [10.154, 10.486, 21.834], [10.155, 9.05, 23.366], [1.398, 5.26, 17.76], [4.904, 9.365, 21.542], [8.403, 1.396, 21.352], [4.905, 7.898, 22.938], [3.181, 9.332, 16.977], [7.859, 8.584, 15.454], [1.4, 2.644, 22.938], [1.442, 1.436, 19.177], [6.648, 3.793, 23.361], [10.287, 9.34, 17.802], [8.325, 6.79, 19.137], [10.118, 4.03, 18.05], [8.406, 7.899, 22.939], [1.762, 8.231, 18.042], [6.651, 5.233, 21.837], [3.152, 5.234, 21.844], [3.153, 3.982, 17.734], [1.296, 0.177, 17.416], [1.404, 7.901, 22.943], [10.151, 1.354, 23.309], [6.576, 5.432, 19.525], [3.095, 0.209, 19.712], [9.937, 3.355, 16.185], [10.153, 5.236, 21.844], [8.406, 6.645, 21.356], [1.287, 6.652, 19.193], [6.602, 8.019, 19.61], [6.645, 6.99, 15.102], [8.404, 4.119, 21.551], [8.407, 9.367, 21.546], [3.186, 5.797, 19.656], [3.153, 6.606, 23.314], [8.108, 2.912, 18.217], [3.149, 1.351, 23.299], [1.402, 4.12, 21.556], [6.656, 6.603, 23.309], [4.996, 6.692, 19.167], [3.284, 0.371, 15.661], [4.898, 4.116, 21.546], [8.401, 2.647, 22.938], [10.15, 3.796, 23.37], [4.688, 1.466, 19.296], [5.154, 2.848, 17.901], [1.399, 6.647, 21.36], [6.89, 10.47, 12.256], [3.111, 2.785, 19.42], [0.661, 4.822, 12.238], [8.501, 10.444, 17.877], [3.349, 3.197, 15.914], [6.62, 0.473, 19.646], [4.616, 6.485, 15.14], [0.676, 3.183, 13.966], [10.258, 2.611, 19.494], [6.586, 4.125, 10.195], [0.803, 8.585, 13.89], [7.9, 6.449, 12.974], [4.527, 6.19, 12.823], [5.068, 1.527, 15.89], [4.678, 5.528, 17.361], [1.61, 1.833, 15.511], [6.745, 4.362, 17.395], [8.535, 2.853, 14.121]]}, "run_times": ["melt and quench of 2 cells with the learned potential PET-MAD, 64 runs (162 atoms): 1,998 to 7,492 s each on 4 vCPUs (AMD EPYC, Intel Xeon).", "r²SCAN relaxation, 128 runs (162 atoms): 122 to 1,138 s each on 16 vCPUs (AMD EPYC, Intel Xeon).", "HSE06 single point, 4 runs (162 atoms): 464 to 1,174 s each on 16 vCPUs (AMD EPYC, Intel Xeon)."]}